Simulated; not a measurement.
{"formula": "K2DyBiSe4", "space_group": "P2/m", "property": "refractive index and optical absorption", "method": {"name": "r²SCAN+rVV10 by independent particles, moved to HSE06's gap, without excitons, local fields, phonons or spin–orbit coupling", "program": "Our DFT code (and our DFT code for the ground state's spin–orbit coupling)", "known_error": "We have no test with 4f electrons held in the core, and in our tests on 54 other crystals with direct gaps over 1.2 eV, it missed the refractive index measured below the gap by 3% on average."}, "notes": ["If p, d or f levels of Bi form a band edge, spin–orbit coupling mixes them, which can shrink the spread between polarisations. The 4f electrons of Dy are held in the core, so every transition from or to them is missing, and the real crystal can absorb light below these onsets.", "The onsets share the error of HSE06's gap. In our tests on 56 compounds of Tl, Pb or Bi, HSE06 without spin–orbit coupling missed the measured gap by 0.5 eV on average, and was usually too wide.", "Coordinates of k are in the reciprocal axes of the conventional cell.", "The remaining notes are on the crystal's structure and ground state.", "Dy is calculated as trivalent, with its 4f electrons held in the core, so their moment and levels are left out. Its PAW file is pslibrary's, regenerated with an added f projector that was set by agreement with VASP.", "Without spin–orbit coupling, the gap in r²SCAN+rVV10 of a compound of Pb, Bi or Po can be far wider than the real one, as it is in PbTe and Bi₂Te₃.", "With spin–orbit coupling a gap in r²SCAN+rVV10 is usually too narrow, so it needn't be nearer the real one than the gap without."], "structure": {"cell": {"a": 7.335, "b": 4.208, "c": 7.942, "beta": 107.69}, "sites": [["K", "1a", 0, 0, 0], ["K", "1e", 0.5, 0.5, 0], ["Dy", "1f", 0, 0.5, 0.5], ["Bi", "1g", 0.5, 0, 0.5], ["Se", "2m", 0.2298, 0, 0.7089], ["Se", "2n", 0.2552, 0.5, 0.287]], "relaxed_in": "r²SCAN+rVV10", "starting_structure": "a calculated one from the Alexandria database"}, "values": {"refractive_index_at_long_wavelengths": 2.6, "electronic_permittivity": 6.78, "refractive_index_at_589_nm": 2.87, "refractive_index_at_589_nm_by_polarisation": {"nearly perpendicular to the ab plane": 2.64, "at 5° from a": 2.98, "along b": 3.0}, "birefringence_at_long_wavelengths": 0.229, "birefringence_at_589_nm": 0.359, "abbe_number": null, "onset_of_direct_absorption_at_1_per_μm_eV": 2.76, "onset_above_band_gap_eV": 0.26, "onset_of_direct_absorption_at_10_per_μm_eV": 3.23, "direct_absorption_at_589_nm_per_μm": 0, "efficiency_of_an_ideal_solar_cell_0.5_μm_thick_by_direct_absorption_percent": 7.9}, "ground_state": {"method": "r²SCAN+rVV10", "program": "Our DFT code, and our DFT code for spin–orbit coupling", "energy_above_hull_meV_per_atom": 1, "magnetic_order_without_4f_moments": "none"}, "notes_on_the_results": {"notes": ["Every transition is moved up by 0.31 eV, which makes the least direct gap 2.58 eV, as in HSE06. The band gap in HSE06 is 2.50 eV, and without phonons nothing is absorbed between the two.", "The transition across r²SCAN+rVV10's least direct gap, at the zone-boundary point k = (0.5, 0, 0), is allowed: its Kane energy 2|p|²/m is 1.59 eV, as a mean over polarisations.", "Some polarisation reaches 1 per μm at 2.60 eV, and at 3.05 eV all of them do, a spread of 0.45 eV. The first polarisation lies nearly perpendicular to the bc plane and the last at 16° from c, 71° apart.", "Up to 10 eV, the mean ε₂, smoothed by 0.1 eV, has peaks of 13 at 3.8 eV and 5.6 at 6.6 eV.", "The mean index rises by 0.2820 from 656 to 486 nm, for an Abbe number of 6.6, which doesn't count, since the crystal absorbs at or near those wavelengths.", "The mean indices, the absorption, its onsets and the efficiency are from n and k averaged over the three principal polarisations, whose permittivities are the eigenvalues of the complex tensor. The electronic permittivity is the mean of those eigenvalues in the static limit, and so needn't be the mean index squared.", "Sunlight (AM1.5G) offers 6.2 mA/cm² above the band gap of 2.50 eV, of which a film 500 nm thick on a mirror, with no reflection at its front, absorbs 3.9 by direct transitions. With only the radiative loss of a perfect absorber with that gap, a film's efficiency would be 7.9%.", "Spin–orbit coupling, which is left out, narrows the least direct gap by an estimated 0.55 eV, and may move the onsets by as much. The absorption at 589 nm could then be much stronger. A solar cell's efficiency could be far from this one. That estimate is from r²SCAN's gaps with and without the coupling, in our DFT code.", "The remaining notes are on the crystal's structure and ground state.", "The earlier builds can't add it with PAW files that hold 4f electrons in the core. The two runs' gaps are 1.69 eV with the coupling and 2.21 eV without it, and the gap that is given adds that change to the ground state's own."]}, "run_times": {"this_property": ["Our DFT code, HSE06 single point with band energies (8 atoms, 48 k-points, bands at 5 k-points): 3.0 min on 16 vCPUs (Intel Xeon).", "Our DFT code, r²SCAN+rVV10 single point with independent-particle optics (8 atoms, 72 k-points, 36-point k-mesh for the optics, 101 bands, k·p interpolation between the k-points): 90 s on 4 vCPUs (Intel Xeon).", "Our DFT code, r²SCAN+rVV10 single point with independent-particle optics (8 atoms, 72 k-points, 1 k-point for the optics, 21 empty bands): 49 s on 4 vCPUs (Intel Xeon).", "Together these used 57 vCPU-minutes."]}}